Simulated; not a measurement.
{"formula": "Hf2BiAs", "space_group": "R3m", "property": "electric field gradients and quadrupole couplings", "method": {"name": "r²SCAN", "program": "dft", "known_error": "In our tests on 74 crystals, 83 quadrupole couplings of various elements lay typically 10% from the measured ones, and within 25% four times in five, though small ones can be far off."}, "notes": ["The gradients are for atoms at rest. Vzz is the tensor's principal value of largest size. A coupling is the size of eQVzz/h, for the isotope's tabulated quadrupole moment Q (Stone, IAEA, INDC(NDS)-0833, 2021, and for Bi arXiv:2503.19488). A site's number counts its element's sites in the structure's order. The gradients are calculated with harder PAW data than usual, which can change the gradients at elements other than Bi by about a tenth.", "Spin–orbit coupling is left out, which can move the gradients at and beside Hf and Bi. In our tests it moved some heavy elements' by next to nothing, and Bi's in Bi₂Se₃ by over half."], "caution": "Some of these results are doubtful; see the notes after them.", "values": {"sites": {"Hf1": {"Vzz_1e21_V_per_m2": -1.25, "asymmetry": 0.0, "isotope": "177Hf", "quadrupole_coupling_size_MHz": 102, "highest_NQR_line_MHz": 21.8}, "Hf2": {"Vzz_1e21_V_per_m2": -0.92, "asymmetry": 0.0, "isotope": "177Hf", "quadrupole_coupling_size_MHz": 74.6, "highest_NQR_line_MHz": 16.0}, "Bi": {"Vzz_1e21_V_per_m2": -2.5, "asymmetry": 0.0, "Vzz_axis": "along c", "isotope": "209Bi", "quadrupole_coupling_size_MHz": 25.5, "highest_NQR_line_MHz": 4.25}, "As": {"Vzz_1e21_V_per_m2": 0.62, "asymmetry": 0.0, "isotope": "75As", "quadrupole_coupling_size_MHz": 4.65, "highest_NQR_line_MHz": 2.33}}}, "structure": {"cell": {"a": 3.885, "c": 20.594}, "sites": [["Hf", "3a", 0, 0, 0], ["Hf", "3a", 0, 0, 0.1946], ["Bi", "3a", 0, 0, 0.4298], ["As", "3a", 0, 0, 0.5991]], "relaxed_in": "r²SCAN", "starting_structure": "a calculated one from the Alexandria database"}, "ground_state": {"method": "r²SCAN", "program": "dft", "energy_above_hull_meV_per_atom": 51, "magnetic_order": "none"}, "notes_on_the_results": {"notes": ["By Löwdin's projections, Bi's p orbital along the axis of Vzz holds 1.25 electrons, and the two across it 1.21 each on average. These counts move charge from anions to cations, so they compare only between sites with like neighbours, and to about 0.03 electron. In our tests an imbalance of under 0.2 electron followed the gradient poorly.", "At Hf1, Hf2 and As, a coarser mesh of k-points may change the gradient by up to a quarter, or by 0.04 × 10²¹ V/m² where it is small.", "The remaining notes are on the crystal's structure and ground state.", "The crystal lies 51 meV per atom above another structure of this formula, one from OQMD in space group P6_3/mmc."]}, "run_times": {"this_property": ["r²SCAN single point with electric field gradients (4 atoms, 13,500 k-points, 800 eV cutoff): 3.2 min on 16 vCPUs (Intel Xeon).", "r²SCAN single point with electric field gradients (4 atoms, 4,624 k-points, 800 eV cutoff): 3.1 min on 4 vCPUs (Intel Xeon).", "r²SCAN single point (4 atoms, 2,916 k-points): 69 s on 4 vCPUs (Intel Xeon).", "Together these used 68 vCPU-minutes."]}}